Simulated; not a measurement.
{"formula": "CsSbF4", "space_group": "Pbam", "property": "point defect", "of": {"defect": "Mg on Sb's site", "site": ["Sb", "4h", 0.2129, 0.499, 0.5]}, "method": {"name": "r²SCAN supercell at one k-point, searched from several starting structures in PBEsol, corrected for its size, and set against HSE06's band edges", "program": "VASP 6.6.1, with our DFT code for the band edges and the permittivity, and pydefect 0.10.1 for the correction", "known_error": "Twenty-four acceptors' levels were 0.26 eV from measured ones on average, and mostly too deep; formation energies were 0.5 eV off for Schottky and Frenkel pairs, nearly all in halides, and a like calculation of neutral oxygen vacancies was 0.8 eV off."}, "notes": ["Charges from +1 to −1 were calculated, in a supercell of 96 atoms whose images lie 11.5 Å apart. There, at one mean-value k-point, away from Γ, VASP relaxed eleven defect structures with PBEsol, and then, with r²SCAN, the best at each charge that the defect held. A relaxation stops, often at its first step in the second functional, once it is predicted to gain under 4 meV more in the first or 8 meV in the second, and that gain is counted. One that runs out of steps may have up to 50 meV left. The size correction (after Kumagai and Oba) uses a static permittivity of 7.0 to 15.1 by axis. Of two sites it is on the one that is lowest at a charge of −1, by 0.16 eV in PBEsol. Its other charges were started only there, and on another site its levels may differ.", "The band edges are HSE06's, by our DFT code, 5.8 eV apart. Aligned by the mean electrostatic potential, HSE06's valence-band top lies 0.54 eV below r²SCAN's, and its conduction-band bottom 0.23 eV above r²SCAN's, whose gap is 5.07 eV with the supercell's settings. These values leave out spin–orbit coupling, which narrows the ground state's gap by 0.06 eV. Unless it is said below, a deep level stays put while those edges move, so its depth changes by that edge's shift.", "This Mg has no valence electron left to give once the defect's charge is −1, so at +1 the further holes are on the host's atoms. Only the nearest neighbours are listed, so longer bonds may be left out.", "The remaining notes are on the crystal's structure and ground state.", "The gap of a halide in r²SCAN is typically 25 to 35% too narrow, by our tests."], "caution": "Some of these results are doubtful; see the notes after them.", "values": {"stable_charges": null, "transition_levels": null, "formation_energy_with_fermi_level_at_valence_band_top_eV": null, "formation_energy_with_fermi_level_in_mid_gap_eV": null}, "structure": {"cell": {"a": 9.619, "b": 15.702, "c": 6.342}, "sites": [["Cs", "4g", 0.0914, 0.1155, 0], ["Cs", "4h", 0.1384, 0.7624, 0.5], ["Sb", "4g", 0.0292, 0.3712, 0], ["Sb", "4h", 0.2129, 0.499, 0.5], ["F", "4g", 0.112, 0.7182, 0], ["F", "4h", 0.1627, 0.0966, 0.5], ["F", "8i", 0.1106, 0.2949, 0.2236], ["F", "8i", 0.1237, 0.5857, 0.2442], ["F", "8i", 0.1596, 0.9524, 0.2796]], "relaxed_in": "r²SCAN", "starting_structure": "a measured one from the Crystallography Open Database"}, "ground_state": {"method": "r²SCAN", "program": "our DFT code", "energy_above_hull_meV_per_atom": 0, "magnetic_order": "none"}, "notes_on_the_results": {"notes": ["The defect's levels aren't settled, since at a charge of +1 a run didn't finish or didn't settle.", "The study goes on without counting those runs of the defect, so none of the numbers below is settled. As the Fermi level rises through the gap, the defect's charge goes from +1 to 0, then −1. (+1/0) isn't settled: it comes out 1.99 eV above the valence-band top and 3.85 eV below the conduction-band bottom, but would move towards the trapped hole's level by as much as that one is too deep. The crossing (+1/−1) doesn't depend on that, and lies 2.12 eV above the valence-band top. (0/−1) lies 2.25 eV above the valence-band top and 3.59 eV below the conduction-band bottom: its hole traps itself on a single Sb (one with 4 F neighbours). That comes from the closed shell's own orbital, counted from the band edge, which avoids the self-interaction that spreads such a carrier. This level moves with that edge, so HSE06's shift is no part of its depth. In our tests a carrier that spreads this far over its neighbours came out 0.2 to 0.3 eV too deep in a cell of the usual size. A missing state could only deepen the acceptor level.", "At a charge of −1, it has 5 F at 1.89 to 2.05 Å, where Sb had 5 F at 1.94 to 2.28 Å, and lies 0.4 Å off the site, and one F atom has moved 1.1 Å off its site. At a charge of +1, it has 4 F at 1.82 to 1.91 Å, where Sb had 5 F at 1.94 to 2.28 Å (of which 1 F is now 3.57 Å away), and lies 0.8 Å off the site, and one F atom has moved 2.1 Å off its site. At a charge of 0 the defect has the trapped hole. 40% of its orbital is on one Sb, with 44% in all on four F nearby. The Sb's 4 bonds to F, of 1.97 to 2.25 Å, shorten by between 0.00 and 0.20 Å. A bond forms between one F and one Sb, which close from 2.67 to 2.14 Å.", "Formation energy, not settled: 1.14 eV with the Fermi level in mid-gap (−0.19 eV at the valence-band top and −1.78 eV at the conduction-band bottom), under the conditions of growth that favour the defect most, with chemical potentials, counted from the elements at 0 K, of −5.57 eV for Mg and −1.34 eV for Sb, in equilibrium with solid Cs₂SbF₅ from the Materials Project, solid MgF₂ from the Materials Project and solid CsSbF₆ from the Materials Project. Where the energy is below zero, the defect would form until it had moved the Fermi level.", "At a charge of 0 the defect can capture an electron from the conduction-band bottom, which frees 3.59 eV. Its luminescence isn't settled, since its levels aren't, so these numbers are only for information. The atoms then move, by 6.5 amu^½ Å in mass-weighted distance, and give 2.03 eV to phonons, so the emission peaks at 1.56 eV. Of that relaxation, 0.43 eV is the correction for the cell's size, mostly for the ions' polarisation beyond it. The motion and its forces are only those within the cell. By the forces that set off that motion, the phonons' mean energy is 48 meV, and so the Huang–Rhys factor is 42. That makes the band 0.74 eV wide at half its height in the cold, and 0.86 eV at 300 K. The two states' parabolas cross 0.30 eV up, which is the classical barrier to capture without light. Any error in HSE06's gap passes into these energies.", "At a charge of +1 at least one starting structure didn't settle, or rearranged the whole cell, and is left out."]}, "run_times": {"this_property": ["Our DFT code, r²SCAN single point (48 atoms, 12 k-points): 34 s on 4 vCPUs (Intel Xeon).", "Our DFT code, HSE06 single point with band energies (48 atoms, 6 k-points, bands at 3 k-points): 5.5 min on 32 vCPUs (Intel Xeon).", "Our DFT code, r²SCAN single point with band energies (48 atoms, 30 k-points, bands at 4 k-points): 24 s on 16 vCPUs (Intel Xeon).", "Our DFT code, r²SCAN DFPT Γ-point phonons, permittivity and Born charges with their ground state (48 atoms, 12 k-points, further k-points of its own for the field's response): 5.9 min on 16 vCPUs (Intel Xeon).", "pydefect, finite-size charge corrections, 18 runs: 2 to 3 s each on 4 vCPUs, summing to 40 s.", "Its runs, timed or not, include those on the perfect crystal, and any on an element, but not those behind its hull of competing phases."]}}